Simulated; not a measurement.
{"formula": "K6O3Cl", "space_group": "P2_1/m", "property": "magnetic ground state among collinear orders", "method": {"name": "r²SCAN+rVV10", "program": "dft", "known_error": "On oxides and halides that come out as metals without a U in our tests, it told rightly whether a magnet has a net moment or is an antiferromagnet in 25 of 44, and gave moments to 32 of 38 that have no magnetic order. Its competing phases and elements may have used any of our builds. Put on one zero, their energies agreed within 0.13 meV per atom in nine of ten, but about one magnetic run in fifty ended in another state."}, "notes": ["The moments are spins alone, and a site's is that within a sphere whose radius is about 0.4 of its atom's shortest bond.", "A label such as O1 counts that element's sites, in the structure's order.", "Without a U, r²SCAN+rVV10 can turn an insulating oxide or halide with moments into a metal.", "r²SCAN+rVV10 can give a metal moments that are too large, or that the real one lacks, and can choose the wrong order."], "caution": "Some of these results are doubtful; see the notes after them.", "structure": {"cell": {"a": 10.669, "b": 4.105, "c": 10.933, "beta": 105.86}, "sites": [["K", "2e", 0.0385, 0.25, 0.4086], ["K", "2e", 0.1135, 0.25, 0.9679], ["K", "2e", 0.3506, 0.25, 0.562], ["K", "2e", 0.5712, 0.25, 0.9178], ["K", "2e", 0.7599, 0.25, 0.2255], ["K", "2e", 0.8127, 0.25, 0.731], ["O", "2e", 0.0182, 0.25, 0.1672], ["O", "2e", 0.3341, 0.25, 0.9186], ["O", "2e", 0.8195, 0.25, 0.4854], ["Cl", "2e", 0.4243, 0.25, 0.3014]], "relaxed_in": "r²SCAN+rVV10", "starting_structure": "a calculated one from the Alexandria database"}, "values": {"magnetic_order": "ferromagnetic", "kind_of_order_is_decided_in_this_method": true, "net_moment_μB_per_formula_unit": 1.0, "magnetisation_T": 0.051, "site_moments_μB": {"O1": 0.38, "O2": 0.4, "O3": 0.22}, "spin_polarisation_at_fermi_level_percent": -100, "whole_band_gap_of_the_insulating_spin_eV": 2.93, "list_of_orders": [{"order": "spins opposed in none of the O1–O1 pairs at 4.04 Å, none of the O2–O2 pairs at 4.10 Å, all of the O1–O1 pairs at 4.15 Å and none of the O1–O3 pairs at 4.17 Å", "energy_meV_per_magnetic_atom": -4.7}, {"order": "spins opposed in none of the O1–O1 pairs at 4.04 Å, none of the O2–O2 pairs at 4.10 Å, none of the O1–O1 pairs at 4.15 Å and all of the O1–O3 pairs at 4.17 Å", "energy_meV_per_magnetic_atom": -4.3}, {"order": "spins opposed in none of the O1–O1 pairs at 4.04 Å, none of the O2–O2 pairs at 4.10 Å, all of the O1–O1 pairs at 4.15 Å and half of the O1–O3 pairs at 4.17 Å", "energy_meV_per_magnetic_atom": -0.8}, {"order": "parallel spins", "energy_meV_per_magnetic_atom": 0}, {"order": "spins opposed in all of the O1–O1 pairs at 4.04 Å, half of the O2–O2 pairs at 4.10 Å, half of the O1–O1 pairs at 4.15 Å and half of the O1–O3 pairs at 4.17 Å", "energy_meV_per_magnetic_atom": 2.6}]}, "ground_state": {"method": "r²SCAN+rVV10", "program": "dft", "energy_above_hull_meV_per_atom": 62}, "notes_on_the_results": {"notes": ["By their coarse meshes of k-points, the list's energies can be several meV off.", "The polarisation is averaged over about 0.1 eV, and is negative since it favours the minority spin.", "This is the lowest state found from 39 collinear starts. The list's distances and energies, per O, are from rougher runs with fewer k-points, on the structure to which parallel spins first relaxed. With the two compared states relaxed and with the full k-points, the best other state (spins opposed in none of the O1–O1 pairs at 4.04 Å, none of O2–O2 at 4.10 Å, all of O1–O1 at 4.15 Å and all of O1–O3 at 4.17 Å) lies 5.5 meV per O higher. The list leaves out further states, from +0.5 up.", "It is a half-metal, with its gap in the majority spin."]}}